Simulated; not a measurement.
{"formula": "Na2MgCdF6", "space_group": "P2_1/c", "property": "orbital make-up of the electronic states", "method": {"name": "r²SCAN, with Löwdin's projections of the states", "program": "our DFT code", "known_error": "In our tests on 61 crystals, our DFT code and VASP agreed within 0.05 eV on a centre and 1 point on a share nine times in ten, but another choice of orbitals often changes a share by 10 to 60% of itself, and typically moves a centre by 0.1 eV, or by 0.3 for an early metal's d and 0.7 for a metal's p."}, "notes": ["Our DFT code projects the states on free atoms' orbitals, made orthogonal by Löwdin's method, and our own script averages over energy, so counts and shares are approximate.", "A shell's centre is the mean energy of the middle 80% of its filled states, over all its element's atoms, and its marks are the means around their 10% and 90% points. Its count includes its share of the bonds, so a formally empty shell has one too.", "What a shell has below the lowest energy that is counted, as in the 2s bands of N, O and F, is left out, so its count can be short.", "In our tests against measurement (in arXiv:1505.05245 and arXiv:2007.11150), r²SCAN put the d states of Zn and Cd 1.6 to 3.2 eV too high.", "Energies are from the valence-band top, and states are counted down to −12 eV, or −17 for Cd 4d. A shell may have gaps between its marks, so its centre is a mean and needn't be a level. Weight in a distant band can pull a mark far out, and the centre too.", "The shares of the highest filled and the lowest empty state are means over any states that are degenerate with them. Those within 0.3 eV can differ, since a flatter band nearby can outweigh that state.", "The remaining notes are on the crystal's structure and ground state.", "The gap of a halide in r²SCAN is typically 25 to 35% too narrow, by our tests."], "caution": "Some of these results are doubtful; see the notes after them.", "values": {"filled_shells": {"Cd 4d": {"electrons_per_atom": 9.9, "centre_eV": -4.49, "lower_mark_eV": -5.0, "upper_mark_eV": -1.7}, "F 2p": {"electrons_per_atom": 5.8, "centre_eV": -1.38, "lower_mark_eV": -3.0, "upper_mark_eV": -0.4}}, "shares_within_0.3_eV_of_the_valence_band_top_percent": {"F 2p": 82, "Cd 4d": 17, "the rest": 1}, "shares_within_0.3_eV_of_the_conduction_band_bottom_percent": {"F 2p": 7, "the rest": 93}, "shares_of_the_highest_filled_state_percent": {"F 2p": 84, "Cd 4d": 15, "the rest": 1}, "shares_of_the_lowest_empty_state_percent": {"F 2p": 5, "the rest": 95}}, "structure": {"cell": {"a": 5.477, "b": 5.731, "c": 9.62, "beta": 124.52}, "sites": [["Na", "4e", 0.2332, 0.0609, 0.7517], ["Mg", "2a", 0, 0, 0], ["Cd", "2d", 0.5, 0, 0.5], ["F", "4e", 0.1039, 0.2107, 0.4296], ["F", "4e", 0.2334, 0.6813, 0.44], ["F", "4e", 0.3565, 0.0565, 0.2337]], "relaxed_in": "r²SCAN", "starting_structure": "a calculated one from the Alexandria database"}, "ground_state": {"method": "r²SCAN", "program": "our DFT code", "energy_above_hull_meV_per_atom": 20, "magnetic_order": "none"}, "notes_on_the_results": {"notes": ["The rest of the states lies in shells that aren't named, such as most elements' outer s, or in no orbital, as between the atoms. At the conduction-band bottom it is so large that the named shells are a poor description. Most metals' empty p shells aren't projected on, so their neighbours' counts and shares take in part of that weight."]}, "run_times": {"this_property": ["Our DFT code, r²SCAN single point with density of states (20 atoms, 100 k-points, 700-point k-mesh for the density of states): 31 s on 16 vCPUs (Intel Xeon)."]}}